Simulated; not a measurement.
{"series": "A free film of non-polar orthorhombic (Pbcn) Hf0.5Zr0.5O2 with (001) faces, at its crystal's own lattice, bare", "what_changes": "the thickness", "about": "These values are gathered from the members' own records, and the series may have further members that aren't given here. A pair of members is compared in the methods that have both. The methods disagree on it if two put it in opposite orders, each by more than any stated margin, and it's otherwise too close to tell if one is within that margin. Signs are counted likewise. A percentage is null where the mean size is within the margin. Agreement between methods doesn't show that they're right.", "quantities": [{"quantity": "the mean surface energy of its two faces, in J/m²", "methods_and_checks": ["Single points, in VASP unless another code is named, on r²SCAN+rVV10 structures that the learned potential PET-MAD searched, at 0 K with static nuclei. One-shot HSE06 is HSE06's energy and levels on r²SCAN+rVV10's orbitals, without self-consistency. r²SCAN+rVV10's bare surface energies, as means over Wulff shapes, against 17 measured on oxides, nearly all by calorimetry on powders: 28% off on average (our mark is 25%), and 7 are too large in size; the changes between them are 79% off (mark 50%), and 37 of 49 go the right way. This missed our marks. The measurements disagree too: monoclinic ZrO2 has 3.45 J/m² by its heat of solution (Radha et al., 2009), and 1.93 by that of adsorbing water (Drazin and Castro, 2015). r²SCAN+rVV10's shifts of the outer atoms, against 18 from diffraction on TiO2, Al2O3, MgO and ZnO: 64% off on average (our mark is 40%), and 12 are too large in size; 16 of 18 have the right sign. This missed our marks. A search with twice the effort, from another seed, found a lower form, by over 0.02 J/m², in 0 of 40 bare films that keep their phase. The largest gain was 0.00 J/m², or 0% of their mean surface energy. The records give the forms so found, but a film with no such start may have missed as much."], "members": [{"member": "2 layers", "note": "It has left its phase, as it was cut."}, {"member": "4 layers", "note": "A film that we count as having left this phase is 0.02 J/m² lower in r²SCAN+rVV10.", "r²SCAN+rVV10": 1.921, "r²SCAN": 1.704, "PBEsol": 1.581, "LDA": 1.789, "one-shot HSE06": 1.572, "HSE06": 1.569}, {"member": "5 layers", "r²SCAN+rVV10": 1.945, "r²SCAN": 1.727, "PBEsol": 1.608, "LDA": 1.815, "one-shot HSE06": 1.595, "HSE06": 1.592}, {"member": "6 layers", "r²SCAN+rVV10": 1.936, "r²SCAN": 1.717, "PBEsol": 1.596, "LDA": 1.802, "one-shot HSE06": 1.585, "HSE06": 1.581}, {"member": "8 layers", "r²SCAN+rVV10": 1.938, "r²SCAN": 1.718, "PBEsol": 1.597, "LDA": 1.805, "one-shot HSE06": 1.587, "HSE06": 1.583}], "agreement": {"margin": 0.02, "all methods": {"on_each_member's_sign": {"agree": 4, "disagree": 0}, "on_each_pair's_order": {"agree": 1, "disagree": 0, "too_close_to_tell": 5}}, "r²SCAN against r²SCAN+rVV10": {"on_each_member's_sign": {"agree": 4, "disagree": 0}, "on_each_pair's_order": {"agree": 1, "disagree": 0, "too_close_to_tell": 5}, "mean_difference": -0.218, "mean_absolute_difference_as_percent_of_the_mean_size": 11.3, "mean_absolute_difference_in_changes_between_members_as_percent_of_their_mean_size": null}, "PBEsol against r²SCAN+rVV10": {"on_each_member's_sign": {"agree": 4, "disagree": 0}, "on_each_pair's_order": {"agree": 1, "disagree": 0, "too_close_to_tell": 5}, "mean_difference": -0.339, "mean_absolute_difference_as_percent_of_the_mean_size": 17.5, "mean_absolute_difference_in_changes_between_members_as_percent_of_their_mean_size": null}, "LDA against r²SCAN+rVV10": {"on_each_member's_sign": {"agree": 4, "disagree": 0}, "on_each_pair's_order": {"agree": 1, "disagree": 0, "too_close_to_tell": 5}, "mean_difference": -0.132, "mean_absolute_difference_as_percent_of_the_mean_size": 6.8, "mean_absolute_difference_in_changes_between_members_as_percent_of_their_mean_size": null}, "one-shot HSE06 against r²SCAN+rVV10": {"on_each_member's_sign": {"agree": 4, "disagree": 0}, "on_each_pair's_order": {"agree": 1, "disagree": 0, "too_close_to_tell": 5}, "mean_difference": -0.35, "mean_absolute_difference_as_percent_of_the_mean_size": 18.1, "mean_absolute_difference_in_changes_between_members_as_percent_of_their_mean_size": null}, "HSE06 against r²SCAN+rVV10": {"on_each_member's_sign": {"agree": 4, "disagree": 0}, "on_each_pair's_order": {"agree": 1, "disagree": 0, "too_close_to_tell": 5}, "mean_difference": -0.354, "mean_absolute_difference_as_percent_of_the_mean_size": 18.3, "mean_absolute_difference_in_changes_between_members_as_percent_of_their_mean_size": null}}}, {"quantity": "the film's energy over the compound's usual crystal, in meV per cation", "methods_and_checks": ["Single points, in VASP unless another code is named, on r²SCAN+rVV10 structures that the learned potential PET-MAD searched, at 0 K with static nuclei. One-shot HSE06 is HSE06's energy and levels on r²SCAN+rVV10's orbitals, without self-consistency. r²SCAN+rVV10's bare surface energies, as means over Wulff shapes, against 17 measured on oxides, nearly all by calorimetry on powders: 28% off on average (our mark is 25%), and 7 are too large in size; the changes between them are 79% off (mark 50%), and 37 of 49 go the right way. This missed our marks. The measurements disagree too: monoclinic ZrO2 has 3.45 J/m² by its heat of solution (Radha et al., 2009), and 1.93 by that of adsorbing water (Drazin and Castro, 2015). r²SCAN+rVV10's shifts of the outer atoms, against 18 from diffraction on TiO2, Al2O3, MgO and ZnO: 64% off on average (our mark is 40%), and 12 are too large in size; 16 of 18 have the right sign. This missed our marks. A search with twice the effort, from another seed, found a lower form, by over 0.02 J/m², in 0 of 40 bare films that keep their phase. The largest gain was 0.00 J/m², or 0% of their mean surface energy. The records give the forms so found, but a film with no such start may have missed as much."], "members": [{"member": "2 layers", "note": "It has left its phase, as it was cut.", "r²SCAN+rVV10": 1526.3, "r²SCAN": 1318.4, "PBEsol": 1261.6, "LDA": 1497.1, "one-shot HSE06": 1173.2, "HSE06": 1170.3}, {"member": "4 layers", "note": "A film that we count as having left this phase is 0.02 J/m² lower in r²SCAN+rVV10.", "r²SCAN+rVV10": 976.7, "r²SCAN": 857.0, "PBEsol": 842.0, "LDA": 981.0, "one-shot HSE06": 773.9, "HSE06": 774.4}, {"member": "5 layers", "r²SCAN+rVV10": 816.2, "r²SCAN": 715.0, "PBEsol": 712.3, "LDA": 832.8, "one-shot HSE06": 643.7, "HSE06": 644.5}, {"member": "6 layers", "r²SCAN+rVV10": 699.4, "r²SCAN": 610.9, "PBEsol": 614.4, "LDA": 722.7, "one-shot HSE06": 547.2, "HSE06": 548.1}, {"member": "8 layers", "r²SCAN+rVV10": 558.0, "r²SCAN": 485.2, "PBEsol": 497.8, "LDA": 591.2, "one-shot HSE06": 431.5, "HSE06": 432.5}], "agreement": {"margin": 3.0, "all methods": {"on_each_member's_sign": {"agree": 5, "disagree": 0}, "on_each_pair's_order": {"agree": 10, "disagree": 0}}, "r²SCAN against r²SCAN+rVV10": {"on_each_member's_sign": {"agree": 5, "disagree": 0}, "on_each_pair's_order": {"agree": 10, "disagree": 0}, "mean_difference": -118.0, "mean_absolute_difference_as_percent_of_the_mean_size": 12.9, "mean_absolute_difference_in_changes_between_members_as_percent_of_their_mean_size": 13.6}, "PBEsol against r²SCAN+rVV10": {"on_each_member's_sign": {"agree": 5, "disagree": 0}, "on_each_pair's_order": {"agree": 10, "disagree": 0}, "mean_difference": -130.0, "mean_absolute_difference_as_percent_of_the_mean_size": 14.2, "mean_absolute_difference_in_changes_between_members_as_percent_of_their_mean_size": 20.7}, "LDA against r²SCAN+rVV10": {"on_each_member's_sign": {"agree": 5, "disagree": 0}, "on_each_pair's_order": {"agree": 10, "disagree": 0}, "mean_difference": 9.64, "mean_absolute_difference_as_percent_of_the_mean_size": 2.3, "mean_absolute_difference_in_changes_between_members_as_percent_of_their_mean_size": 6.5}, "one-shot HSE06 against r²SCAN+rVV10": {"on_each_member's_sign": {"agree": 5, "disagree": 0}, "on_each_pair's_order": {"agree": 10, "disagree": 0}, "mean_difference": -201.0, "mean_absolute_difference_as_percent_of_the_mean_size": 22.0, "mean_absolute_difference_in_changes_between_members_as_percent_of_their_mean_size": 22.8}, "HSE06 against r²SCAN+rVV10": {"on_each_member's_sign": {"agree": 5, "disagree": 0}, "on_each_pair's_order": {"agree": 10, "disagree": 0}, "mean_difference": -201.0, "mean_absolute_difference_as_percent_of_the_mean_size": 22.0, "mean_absolute_difference_in_changes_between_members_as_percent_of_their_mean_size": 23.1}}}, {"quantity": "the film's gap, in eV", "methods_and_checks": ["Single points, in VASP unless another code is named, on r²SCAN+rVV10 structures that the learned potential PET-MAD searched, at 0 K with static nuclei. One-shot HSE06 is HSE06's energy and levels on r²SCAN+rVV10's orbitals, without self-consistency. The crystals' ionisation energies in HSE06, one-shot or self-consistent, against 9 from photoemission on oxides and GaN: 7% off on average (our mark is 10%), and 3 are too large in size; the changes between them are 71% off (mark 50%), and 24 of 27 go the right way. This missed our marks. A search with twice the effort, from another seed, found a lower form, by over 0.02 J/m², in 0 of 40 bare films that keep their phase. The largest gain was 0.00 J/m², or 0% of their mean surface energy. The records give the forms so found, but a film with no such start may have missed as much. One-shot gaps are wider than self-consistent ones by 10% in TiO2, 32% in CeO2, and within 5% of them in our other compounds that had both."], "members": [{"member": "2 layers", "note": "It has left its phase, as it was cut.", "r²SCAN+rVV10": 4.67, "one-shot HSE06": 5.89, "HSE06": 5.77}, {"member": "4 layers", "note": "A film that we count as having left this phase is 0.02 J/m² lower in r²SCAN+rVV10.", "r²SCAN+rVV10": 4.04, "one-shot HSE06": 5.17, "HSE06": 5.07}, {"member": "5 layers", "r²SCAN+rVV10": 4.04, "one-shot HSE06": 5.17, "HSE06": 5.07}, {"member": "6 layers", "r²SCAN+rVV10": 4.1, "one-shot HSE06": 5.23, "HSE06": 5.13}, {"member": "8 layers", "r²SCAN+rVV10": 4.11, "one-shot HSE06": 5.24, "HSE06": 5.14}], "agreement": {"margin": 0.05, "all methods": {"on_each_member's_sign": {"agree": 5, "disagree": 0}, "on_each_pair's_order": {"agree": 8, "disagree": 0, "too_close_to_tell": 2}}, "one-shot HSE06 against r²SCAN+rVV10": {"on_each_member's_sign": {"agree": 5, "disagree": 0}, "on_each_pair's_order": {"agree": 8, "disagree": 0, "too_close_to_tell": 2}, "mean_difference": 1.15, "mean_absolute_difference_as_percent_of_the_mean_size": 27.4, "mean_absolute_difference_in_changes_between_members_as_percent_of_their_mean_size": 13.5}, "HSE06 against r²SCAN+rVV10": {"on_each_member's_sign": {"agree": 5, "disagree": 0}, "on_each_pair's_order": {"agree": 8, "disagree": 0, "too_close_to_tell": 2}, "mean_difference": 1.04, "mean_absolute_difference_as_percent_of_the_mean_size": 24.9, "mean_absolute_difference_in_changes_between_members_as_percent_of_their_mean_size": 10.5}}}, {"quantity": "the crystal's ionisation energy through the film's faces, as their mean, in eV", "methods_and_checks": ["Single points, in VASP unless another code is named, on r²SCAN+rVV10 structures that the learned potential PET-MAD searched, at 0 K with static nuclei. One-shot HSE06 is HSE06's energy and levels on r²SCAN+rVV10's orbitals, without self-consistency. The crystals' ionisation energies in HSE06, one-shot or self-consistent, against 9 from photoemission on oxides and GaN: 7% off on average (our mark is 10%), and 3 are too large in size; the changes between them are 71% off (mark 50%), and 24 of 27 go the right way. This missed our marks. A search with twice the effort, from another seed, found a lower form, by over 0.02 J/m², in 0 of 40 bare films that keep their phase. The largest gain was 0.00 J/m², or 0% of their mean surface energy. The records give the forms so found, but a film with no such start may have missed as much. One-shot gaps are wider than self-consistent ones by 10% in TiO2, 32% in CeO2, and within 5% of them in our other compounds that had both."], "members": [{"member": "2 layers", "note": "It has left its phase, as it was cut."}, {"member": "4 layers", "note": "A film that we count as having left this phase is 0.02 J/m² lower in r²SCAN+rVV10.", "r²SCAN+rVV10": 7.52, "one-shot HSE06": 8.27, "HSE06": 8.27}, {"member": "5 layers", "r²SCAN+rVV10": 7.48, "one-shot HSE06": 8.23, "HSE06": 8.22}, {"member": "6 layers", "r²SCAN+rVV10": 7.5, "one-shot HSE06": 8.26, "HSE06": 8.25}, {"member": "8 layers", "r²SCAN+rVV10": 7.49, "one-shot HSE06": 8.24, "HSE06": 8.23}], "agreement": {"margin": 0.05, "all methods": {"on_each_member's_sign": {"agree": 4, "disagree": 0}, "on_each_pair's_order": {"agree": 0, "disagree": 0, "too_close_to_tell": 6}}, "one-shot HSE06 against r²SCAN+rVV10": {"on_each_member's_sign": {"agree": 4, "disagree": 0}, "on_each_pair's_order": {"agree": 0, "disagree": 0, "too_close_to_tell": 6}, "mean_difference": 0.752, "mean_absolute_difference_as_percent_of_the_mean_size": 10.0, "mean_absolute_difference_in_changes_between_members_as_percent_of_their_mean_size": null}, "HSE06 against r²SCAN+rVV10": {"on_each_member's_sign": {"agree": 4, "disagree": 0}, "on_each_pair's_order": {"agree": 0, "disagree": 0, "too_close_to_tell": 6}, "mean_difference": 0.745, "mean_absolute_difference_as_percent_of_the_mean_size": 9.9, "mean_absolute_difference_in_changes_between_members_as_percent_of_their_mean_size": null}}}, {"quantity": "the mean surface stress, in N/m", "methods_and_checks": ["Single points, in VASP unless another code is named, on r²SCAN+rVV10 structures that the learned potential PET-MAD searched, at 0 K with static nuclei. One-shot HSE06 is HSE06's energy and levels on r²SCAN+rVV10's orbitals, without self-consistency. It hasn't been checked against measurements. A search with twice the effort, from another seed, found a lower form, by over 0.02 J/m², in 0 of 40 bare films that keep their phase. The largest gain was 0.00 J/m², or 0% of their mean surface energy. The records give the forms so found, but a film with no such start may have missed as much."], "members": [{"member": "2 layers", "note": "It has left its phase, as it was cut."}, {"member": "4 layers", "note": "A film that we count as having left this phase is 0.02 J/m² lower in r²SCAN+rVV10.", "r²SCAN+rVV10": -0.26}, {"member": "5 layers", "r²SCAN+rVV10": -0.14}, {"member": "6 layers", "r²SCAN+rVV10": -0.21}, {"member": "8 layers", "r²SCAN+rVV10": -0.15}]}]}